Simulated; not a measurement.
{"formula": "ZrOS", "space_group": "P4/nmm", "property": "surface energy and band edges", "of": {"face": "(1 0 1)", "termination": "S, with O at 0.40 Å beneath it as cut"}, "method": {"name": "r²SCAN on a slab, with HSE06 for the band edges that are marked so", "program": "dft", "known_error": "In our tests on ten faces, ionisation energies were on average 0.4 eV off in HSE06 and 0.8 in r²SCAN, and up to 1.1 and 1.7 too low (MgO), and seven faces' affinities 0.3 and 0.4 eV off on average, and up to 0.9 and 1.2; the surface energy is untested."}, "notes": ["The band edges are the crystal's own, and leave out the face's states in the gap.", "The cut breaks 15.2 Zr–S (2.78 Å) and 7.6 Zr–O (2.19 Å) bonds per nm², for the two new faces together.", "The slab is bare and stoichiometric. A learned potential (PET-OMat) chose its cut and starting positions, from which r²SCAN relaxed it, with its middle held. A reconstruction may have been missed.", "The remaining notes are on the crystal's structure and ground state.", "A real form can lie above another if it is made at high pressure or temperature. DFT can also misrank two forms, as r²SCAN puts rutile above anatase, and hcp Co above bcc.", "The gap in r²SCAN is typically 20 to 30% too narrow, by our tests."], "caution": "The crystal's structure or ground state is in some doubt; see the notes after the results.", "structure": {"origin_choice": 2, "cell": {"a": 3.601, "c": 6.377}, "sites": [["Zr", "2c", 0.25, 0.25, 0.1958], ["O", "2a", 0.75, 0.25, 0], ["S", "2c", 0.25, 0.25, 0.6288]], "relaxed_in": "r²SCAN", "starting_structure": "a calculated one from the Materials Project", "slab": {"atoms": 42, "thickness_A": 21.9, "surface_cell": {"a": 3.6, "b": 7.32, "gamma": 90.0}}}, "values": {"surface_energy_J_per_m2": 1.23, "ionisation_energy_eV": 6.43, "electron_affinity_eV": 5.24, "ionisation_energy_hse06_eV": 6.8, "electron_affinity_hse06_eV": 5.14, "gap_at_face_eV": 1.04, "filled_surface_states_above_valence_top_eV": 0.15, "tensile_surface_stress_averaged_over_directions_N_per_m": 4.1, "outer_atoms_move_out_from_slab_middle_A": {"S": 0.04}}, "ground_state": {"method": "r²SCAN", "program": "dft", "energy_above_hull_meV_per_atom": 29, "magnetic_order": "none"}, "notes_on_the_results": {"notes": ["The remaining notes are on the crystal's structure and ground state.", "The crystal lies 29 meV per atom above another structure of this formula, a measured one (COD 9009070) in space group P2_13."]}, "run_times": {"this_property": ["The learned potential PET-OMat, first guess at the structure, which DFT may not use (6 atoms): 11 s on 4 vCPUs (AMD EPYC).", "The learned potential PET-OMat, screening and relaxations of candidate slabs, 3 runs (at most 128 atoms): from 43 s (1 face) to 1.7 min (12 faces) on 16 vCPUs (AMD EPYC), summing to 3.8 min.", "r²SCAN relaxation in a fixed cell (12 atoms, 25 k-points, cell with vacuum, 4 steps): 21 s on 4 vCPUs (AMD EPYC 7571).", "r²SCAN single point, 2 runs: 5 s (12 atoms, 36 k-points, cell with vacuum) and 5 s (6 atoms, 144 k-points) on 4 vCPUs (Intel Xeon 6975P-C).", "r²SCAN relaxation in a fixed cell (18 atoms, 25 k-points, cell with vacuum, 2 steps): 11 s on 4 vCPUs (AMD EPYC).", "r²SCAN relaxation in a fixed cell, 4 runs (15 k-points, cell with vacuum): from 10 s (24 atoms, 5 steps) to 16 s (42 atoms, 5 steps) on 16 vCPUs (AMD EPYC), summing to 55 s.", "r²SCAN single point, 8 runs: from 5 s (12 atoms, 16 k-points, cell with vacuum) to 27 s (30 atoms, 18 k-points, cell with vacuum) on 4 vCPUs (AMD EPYC), summing to 1.7 min.", "r²SCAN single point, 2 runs (cell with vacuum): 13 s (42 atoms, 18 k-points) and 20 s (36 atoms, 24 k-points) on 16 vCPUs (AMD EPYC).", "r²SCAN single point with band energies, 3 runs: from 5 s (6 atoms, 216 k-points, bands at 1 k-point) to 21 s (18 atoms, 36 k-points, bands at 23 k-points, cell with vacuum) on 4 vCPUs (AMD EPYC), summing to 31 s.", "r²SCAN single point with band energies, 2 runs (bands at 26 k-points, cell with vacuum): 23 s (42 atoms, 18 k-points) and 24 s (36 atoms, 24 k-points) on 16 vCPUs (AMD EPYC).", "HSE06 single point (6 atoms, 216 k-points): 10 s on 16 vCPUs (AMD EPYC).", "HSE06 single point, 3 runs (cell with vacuum): from 9 s (12 atoms, 16 k-points) to 38 s (30 atoms, 8 k-points) on 16 vCPUs (AMD EPYC), summing to 69 s.", "Together these used 2.2 vCPU-hours.", "These runs were for 3 cuts of its faces together."]}}